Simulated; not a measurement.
{"property": "capture of carriers at a defect's level", "host": "anatase TiO₂", "formula": "TiO2", "space_group": "I4_1/amd", "defect": "Fe on a site of Ti", "symbol": "Fe_Ti", "level": "(-1/-2)", "series": ["Capture at the levels of Fe_Ti in anatase TiO₂", "Capture at the (-1/-2) level of Fe_Ti in anatase TiO₂, alone and with a neighbouring defect", "Capture at the (-1/-2) level of defects on a site of Ti in anatase TiO₂", "Capture at the (-1/-2) level of Fe on a cation's site, in several hosts"], "method": "Every value is calculated by DFT, and not measured, in our plane-wave PAW DFT code. Each is under its method's name: the screened hybrid HSE06; DD-r²SCAN, which is r²SCAN with a share of 1/ε∞ = 0.166 of unscreened exact exchange; the middle-range hybrid HISS; or plain r²SCAN, whose gap is too narrow. The cell has 162 sites, on r²SCAN's lattice, with one mean-value k-point and smooth cutoffs centred on 510 eV (HSE06 and HISS) and 540 eV (DD-r²SCAN and r²SCAN). Each charge's start came from a search of many sites, shapes and spins in r²SCAN and HSE06. HSE06 relaxed those starts. To find two states that a downhill path joins, one charge's structure is then given the other charge and relaxed. Each method relaxed both states at those spins, and followed each along the line through the minima, with closed shells kept unpolarised. Lower electronic states were searched for at both minima's structures, and not at the other points. The points take a looser SCF tolerance than the default, which moved a test's energy by under 0.2 meV. Where the carrier leaves its orbital on the defect, the difference of the two curves is extended as a straight line. Levels have Kumagai and Oba's correction (Phys. Rev. B 89, 195205), and count from that method's own band edges. The ions beyond the cell are added, as a second vibration that a point charge displaces, to the relaxation energies, Huang–Rhys factors, light, barriers and cross-sections. Cross-sections follow Alkauskas, Yan and Van de Walle (Phys. Rev. B 90, 075202), on each method's anharmonic curves. All take HSE06's electron–phonon coupling with the bands within 26 meV of the edge, uncorrected for the cell's charge, and a point charge's Sommerfeld factor at HSE06's harmonic mean mass. That analysis is by our own code. There is no spin–orbit coupling, dispersion term, vibrational entropy or narrowing of the gap by vibrations.", "lab_check": {"result": "This kind missed most of the marks that were set before it was compared with measurements. Only its levels passed. The figures are HSE06's, mostly for Si, Ge and GaN, and no gate oxide or silicon nitride was checked.", "levels": "Passed in HSE06 and DD-r²SCAN, and missed in the other two. 55 of 57 were found, and missed by 0.13 eV on average (10% of the gap), and by up to 0.67. DD-r²SCAN's missed by 0.13, HISS's by 0.18 and r²SCAN's by 0.28. Differences within a host missed by 0.14 eV, which is 90% of their mean size, though those over 0.2 eV had the right sign in 93% of pairs. The only three in oxides (Ga₂O₃ and ZnO) were all about 0.4 eV too shallow (34 to 71% of their depth). HSE06's gaps of GaN and AlN are 8% too narrow, and the other hybrids' 5 to 16% too wide. Oxides' gaps may be further off.", "relaxation_energies": "Missed. 20 were too large by 0.17 eV on average (53% of the measured mean), as an offset and not a factor, and the other hybrids' were larger still. In GaN about 0.07 eV of that comes from how the measured ones are defined. Changes within a host were good to 28%, and those over 0.1 eV had the right sign in 96% of pairs. Ten phonon energies were 37% too low, largely as they leave out the ions beyond the cell.", "light": "Missed. All 16 energies were too low, by 0.45 eV on average (17%; DD-r²SCAN's missed by 12% and HISS's by 11%) and by up to 1.3 in ZnO, though changes over 0.2 eV within a host all had the right sign. Ten widths in GaN were within 11% on average, but their order was unreliable.", "cross_sections": "Missed badly. 30 of 44 got a value. The 16 that release under three times their relaxation energy were off by a median factor of 10, and by up to 10⁵. The other 14 were off by a median factor of about 6,000, and by up to 10¹⁰ or more, nearly all too low, as were all 7 at attractive centres.", "barriers": "Missed. The cross-sections' own had a value for only 11, which missed by 0.02 eV on average, or as much as their size. Of the 16 classical barriers on the curves, 8 were under 0.1 eV, and the rest were 0.12 to 2.3 eV. So a high barrier or a small cross-section here doesn't show that the real capture is slow."}, "known_error": "A random sample, of 69 levels of 25 defects, was repeated in HSE06 in a cell about twice as large, at one k-point. In gaps over 2 eV the levels moved by 0.3% of the gap on average, the relaxation energies by 1.5% of their mean and the barriers by 5% of theirs. In narrower gaps those were 1.3%, 7% and 27%, the last mostly in a few cases. Cross-sections typically moved under twofold, but at worst by over 10⁵ (in Ge). By the later, fuller set of those repeats, about one in nine distances between the minima, and one in seven Huang–Rhys factors, moved by 10% or more. Searching 26 crossings in all coordinates changed their barriers by about 20% of their mean, and lowered 5 by over 0.1 eV. In a small cell, VASP's HSE06 repeated 172 sums of the two relaxation energies to 0.3% of their mean in the wider gaps, and to 0.5% in the narrower. In one more it ended in another electronic state, and was 55% higher. A barrier that rests on an extended curve is rough. Searching 47 defects again, with three times the random moves, found a state that was over 0.1 eV lower at 5 of their 154 stable charges (3%), all in oxides.", "definitions": "Q is the mass-weighted distance along the straight line from the higher charge's minimum (x = 0) to the lower's (x = 1). A charge's relaxation energy is its energy at the other's structure above its own minimum. Its phonon energy is from the cell's curvature along Q about that minimum, and its Huang–Rhys factor counts the phonons in its relaxation. A barrier on the curves is the least classical energy at which the two states meet, with the carrier at its band's edge. Tunnelling or a crossing off the line can make a real activation energy far lower, and a repulsive centre's field adds to it. Marcus's is (released − λ)²/4λ, for the mean relaxation energy λ, where the two are within twofold. A capture is inverted if it releases more than the final charge's relaxation energy. Light's energies are vertical ones, between the level and that band's edge. They're given where they lie in the gap and both charges keep the carrier on the defect, and don't show that it glows. A width is at half height, for a Gaussian. It takes one vibration along the line for all those in the cell, and so is narrower than they would give wherever soft and stiff ones both take part. A cross-section is for direct capture by many phonons alone, into one final structure, and is the coefficient over √(3kT/m), with the density-of-states mass. It leaves out capture through excited or hydrogen-like states, other vibrations, Auger capture and light, so a real one can be far larger. The carrier is taken to be in its band, though many oxides trap holes by themselves. A host's atom between the sites, with an empty site beside it, has sometimes just swung aside by about 1 Å, with its bonds whole. A small v is a vacancy.", "notes_with_values_in_HSE06_unless_they_name_another_method": ["In this host HSE06 traps a hole with no defect, about 0.51 eV from its band's edge. So a defect binds one only by as much as its level is deeper than that.", "Some of these results are doubtful; see the notes after them."], "band_gap_eV": {"HSE06": 3.68, "DD-r²SCAN": 3.97, "HISS": 4.47, "r²SCAN": 2.52}, "level_above_valence_band_eV": {"HSE06": 3.63, "DD-r²SCAN": 3.92, "HISS": 4.02, "r²SCAN": 2.72}, "distance_between_the_minima_u½Å": {"HSE06": 0.96, "DD-r²SCAN": 0.86, "HISS": 1.1, "r²SCAN": 0.35}, "longest_move_of_an_atom_Å": {"HSE06": 0.07, "DD-r²SCAN": 0.06, "HISS": 0.08, "r²SCAN": 0.02}, "part_of_each_relaxation_energy_from_ions_beyond_the_cell_eV": 0.24, "states": [{"charge": -1, "net_spin_μB": 5, "structure_in_HSE06": "One Fe lies on a 6-fold site of Ti, with 6 O at 1.98 to 2.04 Å.", "relaxation_energy_eV": {"HSE06": 0.73, "DD-r²SCAN": 0.65, "HISS": 0.89, "r²SCAN": 0.3}, "phonon_energy_meV": {"HSE06": 67, "DD-r²SCAN": 68, "HISS": 68, "r²SCAN": 62}, "Huang_Rhys_factor": {"HSE06": 9.7, "DD-r²SCAN": 8.4, "HISS": 12.0, "r²SCAN": 3.4}}, {"charge": -2, "net_spin_μB": 4, "structure_in_HSE06": "One Fe lies on a 6-fold site of Ti, with 6 O at 2.04 to 2.11 Å.", "relaxation_is_a_rough_one_from_an_extended_curve_in": "HSE06 and DD-r²SCAN", "relaxation_energy_eV": {"HSE06": 0.58, "DD-r²SCAN": 0.5, "HISS": 0.83, "r²SCAN": 0.28}, "phonon_energy_meV": {"HSE06": 61, "DD-r²SCAN": 57, "HISS": 64, "r²SCAN": 51}, "Huang_Rhys_factor": {"HSE06": 8.0, "DD-r²SCAN": 7.0, "HISS": 12.0, "r²SCAN": 3.2}}], "electron_capture": {"reaction": "Fe_Ti(-1) + e⁻ → Fe_Ti(-2)", "centre": "repulsive", "energy_released_eV": {"HSE06": 0.05, "DD-r²SCAN": 0.05, "HISS": 0.45, "r²SCAN": -0.19}, "barrier_rests_on_an_extended_curve_in": "DD-r²SCAN", "barrier_on_the_curves_eV": {"HISS": 0.05}, "Marcus's_barrier_eV": {"HSE06": 0.14, "DD-r²SCAN": 0.12, "HISS": 0.05, "r²SCAN": 0.2}, "absorbed_light_that_frees_the_carrier_eV": {"HSE06": 0.78, "DD-r²SCAN": 0.7, "HISS": 1.34, "r²SCAN": 0.11}, "direct_multiphonon_cross_section_at_300_K_cm²": {"HSE06": 2.2e-16, "DD-r²SCAN": 6.7e-16, "HISS": 8.5e-15, "r²SCAN": 1.4e-18}, "its_range_among_the_hybrids_in_decades": 1.6, "in_HSE06": {"coupling_eV_per_u½Å": 0.23, "coupling_taken_at": "Fe_Ti(-2)", "Sommerfeld_factor_at_300_K": 0.28, "coefficient_at_300_K_cm³_per_s": 2.8e-09, "cross_section_cm²": {"150 K": 7.8e-17, "450 K": 5.5e-16}, "its_activation_energy_near_300_K_eV": 0.06}}, "hole_capture": {"reaction": "Fe_Ti(-2) + h⁺ → Fe_Ti(-1)", "centre": "attractive", "energy_released_eV": {"HSE06": 3.63, "DD-r²SCAN": 3.92, "HISS": 4.02, "r²SCAN": 2.72}, "barrier_rests_on_an_extended_curve_in": "r²SCAN", "barrier_on_the_curves_eV": {"HSE06": "over 2.5", "DD-r²SCAN": "over 2.5", "HISS": "over 2.5", "r²SCAN": "over 2.5"}, "Marcus's_barrier_eV": {"HSE06": "over 2.5", "DD-r²SCAN": "over 2.5", "HISS": "over 2.5", "r²SCAN": "over 2.5"}, "emitted_light_eV": {"HSE06": 2.9, "DD-r²SCAN": 3.27, "HISS": 3.12, "r²SCAN": 2.41}, "its_width_at_0_K_eV": {"HSE06": 0.57, "DD-r²SCAN": 0.56, "HISS": 0.62, "r²SCAN": 0.4}, "doubts_on_the_cross_section": "In HSE06 the capture releases over three times its relaxation energy, where one vibration gives far too little, and other routes usually take over. The coupling along the line is very weak, as it is where symmetry forbids it, so other vibrations, or a band just past the edge, may carry the capture. An attractive centre often captures much faster through its hydrogen-like states.", "direct_multiphonon_cross_section_at_300_K_cm²": {"HSE06": "under 1e-24", "DD-r²SCAN": "under 1e-24", "HISS": "under 1e-24", "r²SCAN": "under 1e-24"}, "in_HSE06": {"coupling_eV_per_u½Å": 0.0013, "coupling_taken_at": "Fe_Ti(-2)", "Sommerfeld_factor_at_300_K": 8.1}}, "agreement_between_methods": {"the_level_lies": {"in the gap's upper half": "HSE06, DD-r²SCAN and HISS", "outside the gap": "r²SCAN"}, "the_lower_barrier_on_the_curves_is": {"the electron's": "HSE06, DD-r²SCAN, HISS and r²SCAN"}, "the_electron's_capture_is": {"not inverted": "HSE06, DD-r²SCAN, HISS and r²SCAN"}, "the_hole's_capture_is": {"inverted": "HSE06, DD-r²SCAN, HISS and r²SCAN"}, "range_of_λ_among_the_hybrids_as_percent_of_its_mean": 40}, "atoms_in_HSE06": {"orbital_that_takes_the_carrier": "By Löwdin's projections at x = 0.5 and one k-point, which can make like atoms differ, it has 74% on Fe1 (mostly d), and 4% on the half of the atoms that is furthest from the defect.", "bonds_and_near_distances_that_change_most_Å_from_-1_to_-2": ["O5–Fe1 2.039 → 2.110", "O6–Fe1 2.039 → 2.110", "O3–Fe1 1.979 → 2.041", "O4–Fe1 1.980 → 2.042", "O2–Fe1 1.979 → 2.039", "O1–Fe1 1.979 → 2.039"], "columns": "atom | place at x = 0, in Å from the defect's middle | move to x = 1, in Å | moments at x = 0 and 1, in μB | Bader charges likewise", "nearest_atoms": ["Fe1 | 0.00 0.00 0.00 | 0.00 0.00 0.00 | 4.20 3.63 | 1.99 1.56", "O1 | 0.00 1.93 -0.45 | 0.00 0.06 -0.04 | 0.10 0.04 | -1.21 -1.19", "O2 | -1.93 0.00 0.45 | -0.06 0.00 0.04 | 0.10 0.04 | -1.21 -1.19", "O3 | 1.93 0.00 0.45 | 0.05 0.00 0.04 | 0.10 0.04 | -1.21 -1.19", "O4 | 0.00 -1.93 -0.45 | 0.00 -0.05 -0.04 | 0.10 0.04 | -1.21 -1.19", "O5 | 0.00 0.00 2.04 | 0.00 0.00 0.07 | 0.11 0.06 | -1.22 -1.22", "O6 | 0.00 0.00 -2.04 | 0.00 0.00 -0.07 | 0.11 0.06 | -1.22 -1.22"]}, "curves_in_HSE06": {"columns": "x | Q in u½Å | the cell's energy in eV above its own minimum, of Fe_Ti(-1) | of Fe_Ti(-2). Brackets mark a point that the curve leaves out, as one charge's electrons are changing their state there or before it, and a dash one that wasn't obtained.", "points": ["-2.26 | -2.17 | 2.601 | –", "-1.66 | -1.60 | 1.403 | –", "-1.10 | -1.05 | 0.603 | –", "-0.53 | -0.51 | 0.142 | (0.438)", "0.00 | 0.00 | 0.000 | (0.287)", "0.25 | 0.24 | 0.031 | 0.200", "0.50 | 0.48 | 0.122 | 0.096", "0.75 | 0.72 | 0.274 | 0.025", "1.00 | 0.96 | 0.486 | 0.000", "1.60 | 1.53 | 1.228 | 0.150", "2.19 | 2.10 | 2.288 | 0.606", "2.80 | 2.68 | 3.702 | 1.403", "3.43 | 3.29 | 5.531 | 2.602"]}, "host_crystal": {"primitive_cell_Å": ["-3.7775 0.0000 0.0000", "0.0000 -3.7775 0.0000", "1.8888 1.8888 4.7904"], "supercell_matrix": [[2, -1, 2], [1, -2, -2], [4, 1, 1]], "nearest_image_Å": 12.8, "means_over_directions_in_r²SCAN": {"optical_permittivity": 6.02, "static_permittivity": 47.8, "mean_longitudinal_optical_phonon_meV": 100}, "masses_of_one_band_and_valley_in_HSE06": {"electron": {"density_of_states": 0.86, "harmonic_mean": 0.61}, "hole": {"density_of_states": 1.5, "harmonic_mean": 1.4}}}, "notes_on_the_results": {"notes_with_values_in_HSE06_unless_they_name_another_method": ["In r²SCAN the level lies outside the gap, so one of the two charges would give up its carrier to a band.", "In r²SCAN part of the carrier's orbital lies far from the defect's middle, so its values may depend on the cell's size."]}, "run_times": ["HSE06 relaxation and search for lower electronic states in our DFT code, 3 runs (162 atoms): 43 to 65 s each on one H100.", "HSE06 in our DFT code: both charges' relaxations, the points of both curves, and the searches for lower electronic states (162 atoms): 330 s on one H100.", "HSE06 relaxation of the perfect supercell, and band edges in the primitive cell, in our DFT code (162 atoms): 15 s on one H100.", "HSE06 electron–phonon couplings with the band edges in our DFT code (162 atoms): 158 s on one H100.", "DD-r²SCAN in our DFT code: both charges' relaxations, the points of both curves, and the searches for lower electronic states (162 atoms): 368 s on one H100.", "DD-r²SCAN relaxation of the perfect supercell, and band edges in the primitive cell, in our DFT code (162 atoms): 18 s on one H100.", "HISS in our DFT code: both charges' relaxations, the points of both curves, and the searches for lower electronic states (162 atoms): 469 s on one H100.", "HISS relaxation of the perfect supercell, and band edges in the primitive cell, in our DFT code (162 atoms): 43 s on one H100.", "r²SCAN in our DFT code: both charges' relaxations, the points of both curves, and the searches for lower electronic states (162 atoms): 1,373 s on 32 vCPUs (Intel Xeon 6975P-C).", "r²SCAN relaxation of the perfect supercell, and band edges in the primitive cell, in our DFT code (162 atoms): 27 s on 32 vCPUs (AMD EPYC 9755)."]}